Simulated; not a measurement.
{"formula": "BaRhH3", "space_group": "C222_1", "property": "orbital make-up of the electronic states", "method": {"name": "r²SCAN, with Löwdin's projections of the states", "program": "our DFT code", "known_error": "In our tests on 61 crystals, our DFT code and VASP agreed within 0.05 eV on a centre and 1 point on a share nine times in ten, but another choice of orbitals often changes a share by 10 to 60% of itself, and typically moves a centre by 0.1 eV, or by 0.3 for an early metal's d and 0.7 for a metal's p."}, "notes": ["Our DFT code projects the states on free atoms' orbitals, made orthogonal by Löwdin's method, and our own script averages over energy, so counts and shares are approximate.", "A shell's centre is the mean energy of the middle 80% of its filled states, over all its element's atoms, and its marks are the means around their 10% and 90% points. Its count includes its share of the bonds, so a formally empty shell has one too.", "Energies are from the valence-band top, and states are counted down to −12 eV, or −17 for Ba 5p. A shell may have gaps between its marks, so its centre is a mean and needn't be a level. Weight in a distant band can pull a mark far out, and the centre too.", "The shares of the highest filled and the lowest empty state are means over any states that are degenerate with them. Those within 0.3 eV can differ, since a flatter band nearby can outweigh that state.", "The empty d shell of Ba is projected on for the shares, and not for the counts.", "The d shell of Ba is wide enough to take in part of the neighbours' states, so its weight in the filled states can be too high.", "These states are calculated without spin–orbit coupling, which would split Ba 5p."], "caution": "Some of these results are doubtful; see the notes after them.", "structure": {"cell": {"a": 4.419, "b": 13.102, "c": 5.049}, "sites": [["Ba", "4b", 0, 0.1269, 0.25], ["Rh", "4b", 0, 0.4094, 0.25], ["H", "4a", 0.5289, 0, 0], ["H", "8c", 0.0045, 0.3191, 0.0314]], "relaxed_in": "r²SCAN", "starting_structure": "a calculated one from the Alexandria database"}, "values": {"filled_shells": {"Ba 5p": {"electrons_per_atom": 6.0, "centre_eV": -12.7, "lower_mark_eV": -13.0, "upper_mark_eV": -12.0}, "Rh 4d": {"electrons_per_atom": 8.6, "centre_eV": -1.38, "lower_mark_eV": -4.7, "upper_mark_eV": -0.6}, "H 1s": {"electrons_per_atom": 1.3, "centre_eV": -3.97, "lower_mark_eV": -6.0, "upper_mark_eV": -2.5}}, "shares_within_0.3_eV_of_the_valence_band_top_percent": {"Rh 4d": 78, "Ba 5d": 8, "H 1s": 3, "the rest": 11}, "shares_within_0.3_eV_of_the_conduction_band_bottom_percent": {"Ba 5d": 39, "Rh 4d": 7, "H 1s": 5, "the rest": 49}, "shares_of_the_highest_filled_state_percent": {"Rh 4d": 82, "H 1s": 5, "Ba 5d": 2, "the rest": 11}, "shares_of_the_lowest_empty_state_percent": {"Ba 5d": 38, "H 1s": 4, "Rh 4d": 3, "the rest": 54}}, "ground_state": {"method": "r²SCAN", "program": "our DFT code", "energy_above_hull_meV_per_atom": 25, "magnetic_order": "none"}, "notes_on_the_results": {"notes": ["The highest energy at which Ba 5p holds most of the states is −12.43 eV, and the next band begins 5.45 eV above that.", "The rest of the states lies in shells that aren't named, such as most elements' outer s, or in no orbital, as between the atoms. At the conduction-band bottom it is so large that the named shells are a poor description. Most metals' empty p shells aren't projected on, so their neighbours' counts and shares take in part of that weight.", "The remaining notes are on the crystal's structure and ground state.", "At its size, the gap in r²SCAN is typically 20 to 40% too narrow, by our tests, and can be under half the real one."]}, "run_times": {"this_property": ["Our DFT code, r²SCAN single point with density of states, 2 runs (10 atoms, 294 k-points, 1,859-point k-mesh for the density of states): 18 to 26 s each on 16 vCPUs (Intel Xeon).", "Of these, the runs added for the analysis of the shells (methods run: r²SCAN) used 6.9 vCPU-minutes.", "Of these, the runs added for the analysis of the band edges (methods run: r²SCAN) used 4.8 vCPU-minutes.", "A calculation may also rest on runs that weren't added for it."]}}